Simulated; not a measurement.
{"formula": "Ba4Ir6O19", "space_group": "I23", "property": "Bader charges", "method": {"name": "r²SCAN, with Bader's analysis of the density", "program": "our DFT code", "known_error": "In our tests on over 100 crystals, our DFT code's and VASP's mean charges of an element differed by 0.01 e in the median, and by about 0.3 e at most, in perchlorates, where our DFT code's match a calculation with all the electrons."}, "notes": ["Sites are numbered by element in the order of the structure's list, and are given only where an element's atoms differ by 0.05 e or more.", "A Bader charge is not an oxidation state: in a salt it's usually smaller, and in an alloy it also counts how the atoms share the space.", "Our own script averages the atoms' charges, and gives any maximum of the density on a bond between two like atoms of a non-metal or metalloid to those atoms.", "Electrons between the atoms, as in an electride, count as an atom's unless the density has a maximum there.", "The values leave out spin–orbit coupling.", "The remaining notes are on the crystal's structure and ground state.", "Without a U, r²SCAN can turn an insulating oxide or halide with moments into a metal.", "The magnetic orders were compared without spin–orbit coupling, which is strong on Ir, and can change which is lowest.", "r²SCAN can give a metal moments that are too large, or that the real one lacks, and can choose the wrong order."], "caution": "The crystal's structure or ground state is in some doubt; see the notes after the results.", "values": {"mean_charges_e": {"Ba": 1.64, "Ir": 2.06, "O": -1.0}, "charges_of_unlike_sites_e": {"O1": -1.41, "O2": -0.99, "O3": -0.96}, "mean_basin_volumes_Å3": {"Ba": 24.6, "Ir": 11.2, "O": 13.1}}, "structure": {"cell": {"a": 9.435}, "sites": [["Ba", "8c", 0.1544, 0.1544, 0.1544], ["Ir", "12e", 0.1597, 0.5, 0], ["O", "2a", 0, 0, 0], ["O", "12d", 0.3634, 0, 0], ["O", "24f", 0.0093, 0.2962, 0.6533]], "relaxed_in": "r²SCAN", "starting_structure": "a guess, made by putting other elements into another crystal's structure, and relaxing or resizing it with learned potentials"}, "ground_state": {"method": "r²SCAN", "program": "our DFT code", "energy_above_hull_meV_per_atom": 0, "magnetic_order": "antiferromagnetic"}, "notes_on_the_results": {"notes": ["The remaining notes are on the crystal's structure and ground state.", "Spin–orbit coupling takes the ground state's density of states at the Fermi level from 0.28 to 0.46 per eV per atom.", "By the formula's charges, its Ir has four 5d electrons, and in an octahedron spin–orbit coupling usually leaves such an ion with no moment (J = 0). So the real crystal may well have no moments on Ir, and no order of them. In our tests K₂OsBr₆ and Ba₂YIrO₆ kept their moments even with the coupling, though both are really non-magnetic (Warzanowski et al., doi:10.1103/PhysRevB.108.125120, 2023; and Hammerath et al., arXiv:1707.06027, 2017).", "Spin–orbit coupling takes the ground state's largest spin moment from 0.44 to 0.22 μB."]}, "run_times": {"this_property": ["Our DFT code, r²SCAN single point with Bader charges (58 atoms, 108 k-points, spin-polarised): 4.7 min on 16 vCPUs (AMD EPYC)."]}}